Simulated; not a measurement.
{"formula": "FeF3", "space_group": "Pm-3m", "property": "effective masses", "method": {"name": "r²SCAN+U without spin–orbit coupling or phonons, as the bare bands' conductivity masses, averaged over each edge's carriers at 300 K", "program": "The DFT code and BoltzTraP2 26.3.1"}, "notes": ["The distance to the next band is the least at one k-point, among the states within 0.1 eV of the edge.", "The moments are held in their order, which a real crystal may have lost at 300 K. Another order, even of nearly the same energy, can halve or double a heavy mass.", "Values are capped at 50 mₑ. A heavier mass is only rough, and the interpolation's noise can make it far too light.", "These masses can depend strongly on the U, and with the same U two codes differed by a quarter in one of our tests. Real carriers in such a crystal may hop as small polarons, which are left out.", "The remaining notes are on the crystal's structure and ground state.", "In our tests on five chlorides and bromides, the gap in r²SCAN with a U was up to 1.5 eV too narrow. We have tested no fluoride, whose gap may be several eV too narrow.", "r²SCAN+U can choose the wrong magnetic order, or give one to a crystal that really has none."], "caution": "Some of these results are doubtful; see the notes after them.", "structure": {"cell": {"a": 3.855}, "sites": [["Fe", "1a", 0, 0, 0], ["F", "3d", 0.5, 0, 0]], "relaxed_in": "r²SCAN+U (U = 2.5 eV on Fe)", "starting_structure": "a calculated one from the Materials Project"}, "values": {"electron_mass_mₑ": "over 50", "electron_density_of_states_mass_mₑ": "over 50", "distance_to_the_next_conduction_band_of_its_spin_eV": 0.0, "hole_mass_mₑ": 1.4, "hole_density_of_states_mass_mₑ": 11, "effective_density_of_valence_states_at_300_K_per_cm3": 9.1e+20, "distance_to_the_next_valence_band_of_its_spin_eV": 0.0}, "ground_state": {"method": "r²SCAN+U", "program": "dft", "energy_above_hull_meV_per_atom": 9, "magnetic_order": "antiferromagnetic"}, "notes_on_the_results": {"notes": ["Electrons: 56 mₑ in all directions. Their density-of-states mass, with all bands and valleys, is 64 mₑ. At the edge's own wavevector, the next band of its spin lies 0.05 eV higher. Among the states within 0.1 eV of the edge, that vertical distance falls to zero.", "Two bands of one spin meet at the valence top.", "The magnetic cell is twice as large as the crystal's primitive cell. That folds the bands, so the next band can be the same one, brought from another wavevector.", "The remaining notes are on the crystal's structure and ground state.", "The crystal's relaxation began in space group P321 with 12 atoms in the primitive cell, and ended within 0.03 Å of the higher symmetry of space group Pm-3m.", "The crystal lies 9 meV per atom above another structure of this formula, a measured one (COD 1000476) in space group R-3c."], "on_the_method": {"known_error": "We have no test on magnets or on bands as narrow as its electrons', whose masses depend strongly on the functional and the U, and whose real carriers often hop as small polarons."}}, "run_times": {"this_property": ["r²SCAN+U single point with band energies, 2 runs (8 atoms, 7×7×7 k-mesh, spin-polarised): 8 s (bands at 22 k-points) and 14 s (bands at 92 k-points) on 4 vCPUs (AMD EPYC).", "r²SCAN+U single point with band energies, 4 runs (8 atoms, 7×7×7 k-mesh, spin-polarised): from 8 s (bands at 249 k-points) to 13 s (bands at 129 k-points) on 16 vCPUs (AMD EPYC), summing to 45 s.", "BoltzTraP2, band interpolation and Boltzmann transport (8 atoms, 14 bands, 460 irreducible k-points): 28 s on 4 vCPUs (AMD EPYC).", "Together these used 15 vCPU-minutes."]}}